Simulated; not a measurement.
{"formula": "CuInTe2", "space_group": "I-42d", "property": "relaxed structure and ground state", "method": {"name": "PBE", "program": "VASP 6.6.1", "in_general": "The crystal is relaxed with density functional theory in VASP, a plane-wave PAW code, using PBE, a GGA functional, with spin. DFT starts from a learned potential's guess (PET-MAD or PET-OMat) where that lies near the starting structure, and from the starting structure too where the guess goes far. A few collinear magnetic orders are tried wherever a moment survives, and the relaxation keeps the starting symmetry unless such an order lowers it. All this is at 0 K, for perfectly ordered crystals, without zero-point energy, spin–orbit coupling, a Hubbard U or long-range dispersion forces. VASP gives the energies, forces and stresses, and our own optimiser moves the atoms and the cell, with the stress corrected for the finite cutoff."}, "structure": {"cell": {"a": 6.295, "c": 12.643}, "sites": [["Cu", "4a", 0, 0, 0], ["In", "4b", 0, 0, 0.5], ["Te", "8d", 0.2147, 0.25, 0.125]], "relaxed_in": "PBE", "starting_structure": "a measured one from the Crystallography Open Database", "before_relaxation": {"space_group": "I-42d", "cell": {"a": 6.167, "c": 12.34}, "sites": [["Cu", "4a", 0, 0, 0], ["In", "4b", 0, 0, 0.5], ["Te", "8d", 0.225, 0.25, 0.125]]}}, "values": {"volume_Å3_per_atom": 31.31, "density_g_per_cm3": 5.75, "formation_energy_eV_per_atom": -0.274, "band_gap_eV": 0.0, "magnetic_order": "none"}, "measured": ["Measured at an unlisted temperature: a = 6.167 Å and c = 12.340 Å (Hahn et al., Zeitschrift für anorganische und allgemeine Chemie 271, 153, 1953; COD 1542207). The relaxed volume is 6.8% larger. In the measured cell, the relaxed fractional coordinates put every atom within 0.07 Å of its measured place."], "notes_on_the_results": {"notes": ["Relaxed CuInTe₂: space group I-42d, 8 atoms in the primitive cell, 31.31 Å³ per atom, 5.75 g/cm³", "Neighbours: Cu has 4 Te at 2.61 Å [CuTe₄ tetrahedron, angles 105 to 112°]. In has 4 Te at 2.86 Å [InTe₄ tetrahedron]. Te has 2 Cu at 2.61 Å and 2 In at 2.86 Å.", "Formation energy: −0.274 eV per atom, from fcc Cu (space group Fm-3m), tetragonal In (space group I4/mmm) and trigonal Te (space group P3_121).", "Magnetism: no moments. No lower state came from starting with parallel spins.", "Band gap (PBE): none, or under 0.05 eV, as the valence and conduction bands touch or nearly do. The density of states at the Fermi level, averaged over about 0.1 eV, is under 0.02 per eV per atom."]}, "run_times": {"this_calculation": ["VASP, PBE single point, 4 runs (8 atoms): from 27 s (5×5×5 k-mesh, light settings) to 86 s (5×5×5 k-mesh, spin-polarised, light settings) on 16 vCPUs, summing to 3.5 min.", "The learned potential PET-OMat, finite-difference Hessian to precondition DFT's relaxation (8 atoms): 10 s on 4 vCPUs (AMD EPYC).", "VASP, PBE relaxation (8 atoms, 75 k-points, 3 steps): 3.1 min on 16 vCPUs (AMD EPYC).", "VASP, PBE single point with band energies (8 atoms, 200 k-points, bands at 218 k-points): 3.8 min on 16 vCPUs (Intel Xeon).", "Together these used 2.8 vCPU-hours."]}}